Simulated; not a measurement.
{"formula": "Sc2Cr3Ge4", "space_group": "P2_1/c", "property": "Bader charges", "method": {"name": "r²SCAN, with Bader's analysis of the density", "program": "our DFT code", "known_error": "In our tests on over 100 crystals, our DFT code's and VASP's mean charges of an element differed by 0.01 e in the median, and by about 0.3 e at most, in perchlorates, where our DFT code's match a calculation with all the electrons."}, "notes": ["Sites are numbered by element in the order of the structure's list, and are given only where an element's atoms differ by 0.05 e or more.", "A Bader charge is not an oxidation state: in a salt it's usually smaller, and in an alloy it also counts how the atoms share the space.", "Our own script averages the atoms' charges, and gives any maximum of the density on a bond between two like atoms of a non-metal or metalloid to those atoms.", "Electrons between the atoms, as in an electride, count as an atom's unless the density has a maximum there.", "The remaining notes are on the crystal's structure and ground state.", "A non-collinear magnetic order, of which none was calculated, may be lower.", "r²SCAN can give a metal moments that are too large, or that the real one lacks, and can choose the wrong order.", "r²SCAN's large moments on Cr made several metals' volumes over 5% too large in our tests."], "caution": "The crystal's structure or ground state is in some doubt; see the notes after the results.", "values": {"mean_charges_e": {"Sc": 1.52, "Cr": 0.65, "Ge": -1.25}, "charges_of_unlike_sites_e": {"Ge1": -1.18, "Ge2": -1.32}, "mean_basin_volumes_Å3": {"Sc": 11.4, "Cr": 12.4, "Ge": 22.0}}, "structure": {"cell": {"a": 6.851, "b": 6.864, "c": 6.699, "beta": 109.81}, "sites": [["Sc", "4e", 0.3098, 0.1755, 0.4404], ["Cr", "2a", 0, 0, 0], ["Cr", "4e", 0.2549, 0.6582, 0.2535], ["Ge", "4e", 0.0022, 0.6349, 0.8656], ["Ge", "4e", 0.4134, 0.5461, 0.6479]], "relaxed_in": "r²SCAN", "starting_structure": "a calculated one from the Alexandria database"}, "ground_state": {"method": "r²SCAN", "program": "our DFT code", "energy_above_hull_meV_per_atom": 0, "magnetic_order": "antiferromagnetic", "kind_of_order_is_decided_in_this_method": false}, "notes_on_the_results": {"notes": ["The remaining notes are on the crystal's structure and ground state.", "The magnetic order is undecided, since the lowest states are too close to rank with confidence.", "In its magnetic order, a distortion shifts atoms by up to 0.09 Å, which is averaged out in the structure that is given."]}, "run_times": {"this_property": ["Our DFT code, r²SCAN single point with Bader charges (18 atoms, 336 k-points, spin-polarised): 7.7 min on 16 vCPUs (Intel Xeon)."]}}